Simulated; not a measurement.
{"formula": "Sr2Pt7Al12", "space_group": "P-6", "property": "electric field gradients and quadrupole couplings", "method": {"name": "r²SCAN", "program": "dft", "known_error": "These runs use's own PAW data, which differ from the ground state's."}, "notes": ["The gradients are for atoms at rest. Vzz is the tensor's principal value of largest size. A coupling is the size of eQVzz/h, for the isotope's tabulated quadrupole moment Q (Stone, IAEA, INDC(NDS)-0833, 2021). A site's number counts its element's sites in the structure's order.", "Spin–orbit coupling is left out, which can move the gradients at and beside Pt. In our tests it moved some heavy elements' by next to nothing, and Bi's in Bi₂Se₃ by over half."], "caution": "Some of these results are doubtful; see the notes after them.", "structure": {"cell": {"a": 10.008, "c": 4.183}, "sites": [["Sr", "1a", 0, 0, 0], ["Sr", "1d", "1/3", "2/3", 0.5], ["Pt", "1e", "2/3", "1/3", 0], ["Pt", "3j", 0.0247, 0.447, 0], ["Pt", "3k", 0.2519, 0.2405, 0.5], ["Al", "3j", 0.1415, 0.7536, 0], ["Al", "3j", 0.3792, 0.2053, 0], ["Al", "3k", 0.0194, 0.2802, 0.5], ["Al", "3k", 0.5414, 0.4178, 0.5]], "relaxed_in": "r²SCAN", "starting_structure": "a calculated one from the Alexandria database"}, "values": {"sites": {"Sr1": {"Vzz_1e21_V_per_m2": -3.54, "asymmetry": 0.0, "isotope": "87Sr", "quadrupole_coupling_size_MHz": 26.1, "highest_NQR_line_MHz": 4.36}, "Sr2": {"Vzz_1e21_V_per_m2": -3.22, "asymmetry": 0.0, "isotope": "87Sr", "quadrupole_coupling_size_MHz": 23.8, "highest_NQR_line_MHz": 3.96}, "Pt1": {"Vzz_1e21_V_per_m2": -1.7, "asymmetry": 0.0, "Vzz_axis": "along c"}, "Pt2": {"Vzz_1e21_V_per_m2": 11.6, "asymmetry": 0.87, "Vzz_axis": "at right angles to c (towards a neighbouring Al)"}, "Pt3": {"Vzz_1e21_V_per_m2": 27.4, "asymmetry": 0.53, "Vzz_axis": "at right angles to c"}, "Al1": {"Vzz_1e21_V_per_m2": 0.84, "asymmetry": 0.28, "isotope": "27Al", "quadrupole_coupling_size_MHz": 2.98, "highest_NQR_line_MHz": 0.882}, "Al2": {"Vzz_1e21_V_per_m2": 2.02, "asymmetry": 0.64, "isotope": "27Al", "quadrupole_coupling_size_MHz": 7.17, "highest_NQR_line_MHz": 2.01}, "Al3": {"Vzz_1e21_V_per_m2": -1.61, "asymmetry": 0.37, "isotope": "27Al", "quadrupole_coupling_size_MHz": 5.72, "highest_NQR_line_MHz": 1.67}, "Al4": {"Vzz_1e21_V_per_m2": 1.32, "asymmetry": 0.9, "isotope": "27Al", "quadrupole_coupling_size_MHz": 4.69, "highest_NQR_line_MHz": 1.26}}}, "ground_state": {"method": "r²SCAN", "program": "dft", "energy_above_hull_meV_per_atom": 14, "magnetic_order": "none"}, "notes_on_the_results": {"notes": ["At Pt2, a coarser mesh of k-points changes the gradient by 6%.", "By Löwdin's projections in the DFT code, Pt1's d orbitals hold 9.03 electrons, and dxy + dx²−y² − (dxz + dyz)/2 − dz² is −0.05, with z along the axis of Vzz; Pt2's d orbitals hold 9.03 electrons, and dxy + dx²−y² − (dxz + dyz)/2 − dz² is +0.01, with z along the axis of Vzz; Pt3's d orbitals hold 9.04 electrons, and dxy + dx²−y² − (dxz + dyz)/2 − dz² is −0.10, with z along the axis of Vzz. These counts move charge from anions to cations, so they compare only between sites with like neighbours, and to about 0.03 electron. A positive imbalance makes Vzz more positive, but uneven p orbitals, which aren't counted, often outweigh it.", "The gradient at Pt1, Pt2 and Pt3 is what is left of large parts that cancel.", "At Sr1, Sr2, Al1, Al2, Al3 and Al4, a coarser mesh of k-points may change the gradient by up to a quarter, or by 0.04 × 10²¹ V/m² where it is small.", "We haven't compared a gradient at Pt1, Pt2 and Pt3 with measurement, so the known error doesn't cover it.", "Where the asymmetry is near 1, Vzz's sign and axis say little."]}, "run_times": {"this_property": ["r²SCAN single point with electric field gradients (21 atoms, 735 k-points): 1.8 min on 4 vCPUs (Intel Xeon).", "r²SCAN single point with electric field gradients on a coarser k-mesh as a check (21 atoms, 300 k-points): 35 s on 4 vCPUs (Intel Xeon).", "r²SCAN single point (21 atoms, 300 k-points): 21 s on 16 vCPUs (AMD EPYC).", "Together these used 15 vCPU-minutes."]}}